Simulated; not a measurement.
{"series": "Y on Sc's site in different crystals", "what_changes": "the host, in order of its band gap", "about": "These values are gathered from the members' own records, and the series may have further members that aren't given here. A pair of members is compared in the methods that have both. The methods disagree on it if two put it in opposite orders, each by more than any stated margin, and it's otherwise too close to tell if one is within that margin. Signs are counted likewise. A percentage is null where the mean size is within the margin. Agreement between methods doesn't show that they're right.", "quantities": [{"quantity": "formation energy from the elements at 0 K, with the Fermi level in mid-gap, in eV", "methods_and_checks": ["The guest comes from its element at 0 K, and any atom that it replaces returns to its own, so no compound limits their chemical potentials. The Fermi level is in the middle of HSE06's gap, and each method has its own lowest charge there. The elements have r²SCAN's structures and magnetic orders in each method, but for weak moments and moves worth under 0.05 eV, and any change that r²SCAN found in a larger supercell is added in each. Unless it's noted otherwise, the r²SCAN and rev-vdW-DF2 values are VASP's, shifted by our DFT code's difference from it on single points in r²SCAN. The HSE06 value comes from the same code and supercells as its levels, with no dispersion forces. The rev-vdW-DF2 value comes from single points in VASP on r²SCAN's structures and spins, at each charge within 0.5 eV of the lowest in r²SCAN. HSE06's and rev-vdW-DF2's formation energies haven't been checked against measurements."], "members": [{"member": "Sc2O3 (Ia-3)", "note": "HSE06's value rests on elemental Sc and Y, and a hybrid is poorly suited to a metal with partly filled d bands.", "r²SCAN": 0.33, "HSE06": 0.38, "rev-vdW-DF2": 0.3}, {"member": "ScAl7N8 (Cm)", "note": "HSE06's value rests on elemental Sc and Y, and a hybrid is poorly suited to a metal with partly filled d bands.", "r²SCAN": 1.5, "HSE06": 1.53, "rev-vdW-DF2": 1.47}], "agreement": {"margin": 0.1, "all methods": {"on_each_member's_sign": {"agree": 2, "disagree": 0}, "on_each_pair's_order": {"agree": 1, "disagree": 0}}, "HSE06 against r²SCAN": {"on_each_member's_sign": {"agree": 2, "disagree": 0}, "on_each_pair's_order": {"agree": 1, "disagree": 0}, "mean_difference": 0.04, "mean_absolute_difference_as_percent_of_the_mean_size": 4.4, "mean_absolute_difference_in_changes_between_members_as_percent_of_their_mean_size": 1.7}, "rev-vdW-DF2 against r²SCAN": {"on_each_member's_sign": {"agree": 2, "disagree": 0}, "on_each_pair's_order": {"agree": 1, "disagree": 0}, "mean_difference": -0.03, "mean_absolute_difference_as_percent_of_the_mean_size": 3.3, "mean_absolute_difference_in_changes_between_members_as_percent_of_their_mean_size": 0.0}}}]}